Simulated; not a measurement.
{"formula": "ScCoSb", "space_group": "P6_3mc", "property": "relaxed structure and formation energy", "method": {"name": "r²SCAN", "program": "dft", "known_error": "On magnetic metals in our tests, it missed measured formation enthalpies by 0.08 eV per atom and volumes by 2% on average. Its competing phases and elements may have used any of our builds. Put on one zero, their energies agreed within 0.13 meV per atom in nine of ten, but about one magnetic run in fifty ended in another state."}, "notes": ["A learned potential took the relaxation's first steps, and DFT finished it. No distortion of lower symmetry was looked for, except any that an order of spins or orbitals brings, so the crystal may be unstable against one.", "The values with spin–orbit coupling rest on a further run, with no atom moved and the spins started along c. All the others leave it out.", "The hull is built from a list of measured and predicted phases of these elements, in the same method. Most of those were relaxed by a learned potential and then loosely by DFT, which in a few left the potential's cell as it was.", "In our tests the cohesive energies of 22 transition metals missed by 0.4 eV per atom on average, and a compound carries its elements' errors in proportion.", "The states at the Fermi level are averaged over about 0.1 eV.", "The formation energy is relative to hcp Sc (ferromagnetic in r²SCAN, unlike the real metal; the moments lower that metal by about 40 meV per Sc atom), ferromagnetic fcc Co (lower in r²SCAN than its usual form) and rhombohedral Sb.", "r²SCAN puts the magnetic metals Cr, Fe and Co too low in energy beside many of their compounds, so one that has been made can seem unstable, most of all where that element is among its competing phases. In our tests, the formation energies of CoSb, Co₂P, Zr₂Co, HfCo₂, FeGe, FeSi and Cr₃Si lay about 0.1 to 0.2 eV per atom above measured ones, but those of Pt's alloys with Cr or Fe (CrPt₃, FePt, FePt₃ and Fe₃Pt) lay about as far below.", "r²SCAN can give a metal moments that are too large, or that the real one lacks, and can choose the wrong order."], "caution": "Some of these results are doubtful; see the notes after them.", "values": {"formation_energy_eV_per_atom": -0.627, "energy_above_hull_meV_per_atom": 120, "cohesive_energy_eV_per_atom": 4.39, "band_gap_eV": 0.0, "states_at_fermi_level_per_eV_per_atom": 0.41, "unenhanced_sommerfeld_coefficient_mJ_per_K2_per_mol_of_atoms": 0.96, "density_g_per_cm3": 6.87, "volume_Å3_per_atom": 18.17, "magnetic_order": "antiferromagnetic", "kind_of_order_is_decided_in_this_method": true, "net_moment_μB_per_formula_unit": 0.0, "formation_energy_with_spin_orbit_eV_per_atom": -0.625, "band_gap_with_spin_orbit_eV": 0.0, "states_at_fermi_level_with_spin_orbit_per_eV_per_atom": 0.4, "dimensions_of_bonding": 3, "is_polar": true, "nearest_neighbours_Å": {"Co–Sb": 2.58, "Sc–Co": 2.74}, "neighbours": {"Sc": "6 Co (3 at 2.74 and 3 at 3.36 Å), 6 Sb (3 at 2.96 and 3 at 3.06 Å) and 2 Sc at 3.36 Å", "Co": "4 Sb (3 at 2.58 and 1 at 2.71 Å) and 6 Sc (3 at 2.74 and 3 at 3.36 Å)", "Sb": "4 Co (3 at 2.58 and 1 at 2.71 Å) and 6 Sc (3 at 2.96 and 3 at 3.06 Å)"}, "lowest_mixture_of_other_formulas": [{"formula": "ScSb", "space_group": "Fm-3m", "share_of_atoms": 0.667, "formation_energy_eV_per_atom": -1.121, "structure_is_from": "the Materials Project"}, {"formula": "Co", "share_of_atoms": 0.333}], "energy_above_that_mixture_meV_per_atom": 120}, "structure": {"cell": {"a": 4.328, "c": 6.721}, "sites": [["Sc", "2a", 0, 0, 0], ["Co", "2b", "1/3", "2/3", 0.1667], ["Sb", "2b", "1/3", "2/3", 0.7635]], "relaxed_in": "r²SCAN", "before_relaxation": {"source": "a calculated one from the Open Quantum Materials Database", "space_group": "P6_3mc", "cell": {"a": 4.289, "c": 6.715}, "sites": [["Sc", "2a", 0, 0, 0], ["Co", "2b", "1/3", "2/3", 0.1671], ["Sb", "2b", "1/3", "2/3", 0.7669]]}}, "notes_on_the_results": {"notes": ["Another structure of this formula, one built by analogy with a form of ScCoP, in space group Pnma, lies 22 meV per atom below the crystal. That structure has a formation energy of −0.649 eV per atom and 18.0 Å³ per atom, and is listed with 12 atoms in its primitive cell. On its own mesh of k-points, that structure's gap is zero in r²SCAN (a full calculation may find another magnetic order, and a gap that differs by about 1 eV).", "In its magnetic order, a distortion shifts atoms by up to 0.01 Å, which is averaged out in the structure that is given."]}, "run_times": {"relaxation_and_ground_state": ["The learned potential PET-OMat, first guess at the structure, which DFT may not use (6 atoms): 9 s on 4 vCPUs (AMD EPYC).", "r²SCAN single point, 7 runs: from 10 s (6 atoms, 486 k-points, light settings) to 61 s (6 atoms, 1,152 k-points, spin-polarised) on 4 vCPUs (Intel Xeon), summing to 2.9 min.", "r²SCAN single point, 5 runs (12 atoms, spin-polarised): from 12 s (300 k-points, light settings) to 37 s (576 k-points) on 16 vCPUs, summing to 88 s.", "r²SCAN relaxation, 2 runs (spin-polarised, 5 steps): 11 s (6 atoms, 486 k-points) and 20 s (12 atoms, 168 k-points) on 16 vCPUs (AMD EPYC).", "r²SCAN single point with band energies (12 atoms, 576 k-points, bands at 198 k-points, spin-polarised): 56 s on 16 vCPUs (AMD EPYC).", "r²SCAN single point with density of states (12 atoms, 108 k-points, 864-point k-mesh for the density of states, spin-polarised): 25 s on 16 vCPUs (AMD EPYC).", "r²SCAN+SOC single point with density of states (12 atoms, 108 k-points, 864-point k-mesh for the density of states): 80 s on 16 vCPUs (AMD EPYC).", "Together these used 87 vCPU-minutes."]}}